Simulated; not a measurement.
{"formula": "LaPd6Sb4", "space_group": "P-6m2", "property": "optical response and colour of a metal", "method": {"name": "r²SCAN", "program": "dft", "known_error": "In our tests on 21 metals, its reflectance near 633 nm missed the measured one by 4 percentage points in the median, but by 19 to 28 in copper, TiN and AuAl₂, and in an earlier test by 38 in VN."}, "notes": ["The spectrum is that of independent particles, without local fields or spin–orbit coupling. The free electrons' damping isn't calculated, but taken as 0.1 eV. The transitions between bands are smeared by 0.1 eV, and their lifetimes, which would smooth peaks and dips, are left out.", "A reflectance is a flat surface's at normal incidence, and the colour is that of its mirror reflection in daylight. They and ε are means over polarisations. The film is free-standing and has that mean ε, and the sunlight is AM1.5G. The sphere is far smaller than the wavelength, and a value for a range is a mean over photon energy.", "r²SCAN misplaces the f levels of La, so the transitions from or to them are unreliable.", "The lowest plasmon is taken as the first energy at which ε₁ rises through zero with an ε₂ under 2, or under 5 if that zero is sharp. The strongest peak of energy loss can lie far higher. Over 8 eV ε₁ often grazes zero, so the plasmon can be many eV wide, and another zero could have counted. Its energy hasn't been tested against measurement."], "values": {"unscreened_plasma_energy_of_free_electrons_eV": 3.6, "least_unscreened_plasma_energy_over_polarisations_eV": 3.14, "polarisation_of_plasmon_and_onset": "along c", "lowest_plasmon_eV": 14.53, "interband_onset_eV": null, "reflectance_percent": {"450 nm": 42, "550 nm": 45, "633 nm": 52, "650 nm": 52}, "permittivity_at_633_nm": {"ε1": -3.2, "ε2": 14}, "interband_ε2": {"0.5 eV": 91, "0.75 eV": 66, "1 eV": 32, "1.25 eV": 24, "1.5 eV": 16, "2 eV": 13, "3 eV": 11, "5 eV": 7.5}, "plasmonic_quality_−ε1/ε2_at_633_nm": 0.22, "colour_CIELAB": {"L*": 74, "a*": 4, "b*": 5, "C*": 6}, "sunlight_absorbed_by_an_opaque_piece_percent": 42, "daylight_through_a_10_nm_film_percent": 37, "width_of_hyperbolic_range_eV": 0.0, "absorption_of_a_small_sphere_in_water_um2_per_um3": {"400 to 700 nm": 20, "700 to 1350 nm": 6.8}, "mean_interband_ε2_from_800_to_2500_nm": 43}, "structure": {"cell": {"a": 7.671, "c": 4.284}, "sites": [["La", "1a", 0, 0, 0], ["Pd", "3j", 0.5394, 0.4606, 0], ["Pd", "3k", 0.2042, 0.7958, 0.5], ["Sb", "1c", "1/3", "2/3", 0], ["Sb", "3k", 0.8098, 0.1902, 0.5]], "relaxed_in": "r²SCAN", "starting_structure": "a calculated one from the Alexandria database"}, "ground_state": {"method": "r²SCAN", "program": "dft", "energy_above_hull_meV_per_atom": 49, "magnetic_order": "none"}, "notes_on_the_results": {"notes": ["The free electrons' plasma energy is 3.60 eV (3.1 across c and 4.4 along c). The plasmon is given for light polarised along c, where the crystal conducts best. That polarisation's ε₁ first rises through zero at 1.93 eV, but with an ε₂ of 9.3 that is too damped to count as a plasmon. The lowest zero that is sharp, or has little loss, is the plasmon at 14.53 eV.", "For light polarised along c, the ε₂ of the transitions between bands is already over 1 at 0.3 eV, the lowest energy that is looked at, so no onset is given. A clear window, in which it stays under 1 just above the plasmon, is looked for only where the plasmon lies under 5 eV.", "At 633 nm, by axis, ε is −4.9 + 17i across c and 0.26 + 9.4i along c. Depending on the polarisation, it reflects 57% across c and 41% along c, a contrast of 17 points by the unrounded values.", "The absorption of a small sphere of it in water has no strong, clear peak between 0.5 and 5 eV, but rises to 57 μm² per μm³ by 5 eV. The sphere's plasmon needs ε₁ near −3.5 and a small ε₂.", "From 4.76 eV to 5.44 eV, ε₁ is negative for one polarisation and positive for another, and that is the widest of several such stretches. But to count as hyperbolic it has to be larger in size than ε₂ in both, and no such range is 0.05 eV wide. Within that stretch it comes nearest at 5.24 eV, where ε is 0.56 + 7.5i across c and −0.49 + 7.6i along c."]}, "run_times": {"this_property": ["r²SCAN single point with independent-particle optics (11 atoms, 360 k-points, 196 bands, k·p interpolation between the k-points): 2.6 min on 4 vCPUs (AMD EPYC)."]}}